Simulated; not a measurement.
{"material": "amorphous Ta₀.₆Y₀.₄O₂.₁ on 4H-SiC", "family": "amorphous insulators on GaN and silicon carbide", "design": {"channel": "4H-SiC", "host": "Ta", "guest": "Y", "share": 0.4, "nitrogen": 0}, "what": "one cell of amorphous Ta₀.₆Y₀.₄O₂.₁", "formula": "Ta19Y13O67", "method": "Quenched from the melt with the learned potential PET-MAD, which also gave the vibrations, and relaxed with its cell in r²SCAN (our DFT code). The gap with vibrations is from one snapshot, so its difference from the gap at rest is noisy. A gap is at Γ. It passes over one filled level for every 20 anions, and up to as many empty ones that are spread over fewer than ten atoms. The optical permittivity is from r²SCAN in VASP.", "check_against_measurements": {"summary": "Barriers for holes were compared with 18 photoemission values from three groups, mostly of simple oxides on GaN. A change of insulator within one group's values was 0.63 eV off, against 1.03 eV for predicting no change, but among the metal oxides alone it was hardly better than predicting no change. Barriers for electrons failed the same check (1.6 eV off, no better than no change), and oxynitrides, the interface's own dipole and the other properties are unchecked.", "properties": {"barrier for holes": {"bar": "missed, with an error in a change of 0.63 eV, where 0.5 was allowed and predicting no change gives 1.03", "least_change_taken_as_resolved": "0.65 eV"}}, "failed": {"barrier for electrons": "an error in a change of 1.63 eV, against a bar of 0.50 and 1.60 for predicting no change"}}, "known_limit": "Against 12 measured cases on GaN and SiC, ten of this method's conduction edges were within about 0.8 eV, as often high as low. MgO's was about 3 eV too low, and that of an oxide of Al and Ti 1.5 eV too high. So a change in the barrier for electrons between insulators was no better than predicting none.", "caveats": ["By our own rule, a cell is partly crystallised if its cations' strongest Bragg peak is over half a perfect crystal's. Glassy ones have 0.15 to 0.4 of it, and some lie between.", "The hybrid's gaps of these glasses can miss those of real films by about 2 eV either way. Silica's is 9.9 eV against a measured 8.9 (Afanas'ev and Stesmans, 2000), and MgO's barriers on GaN are 2.3 eV for holes and 0.1 for electrons, against a measured 1.2 and 2.8 (Supardan and colleagues, 2019)."], "quench_ps": 13.8, "partly_crystallised": false, "density_g_cm3": 6.68, "optical_permittivity_zz": 3.89, "gap_ev": {"r2scan": 4.338, "hse06": 5.401, "dielectric_dependent_pbe0": 6.238, "dielectric_dependent_pbe0_with_vibrations": 5.907}, "cations": {"Ta": {"anions_around": 5.526, "median_bond_angstrom": 1.952}, "Y": {"anions_around": 7.0, "median_bond_angstrom": 2.328}}, "largest_force_left_ev_angstrom": 0.049, "structure_from_learned_potential": {"lattice_angstrom": [[11.215, 0.0, 0.0], [0.0, 11.215, 0.0], [0.0, 0.0, 11.215]], "sites_fractional": [["Ta", 0.1627, 0.5918, 0.0914], ["Ta", 0.9969, 0.6171, 0.8602], ["Ta", 0.1069, 0.0922, 0.9152], ["Y", 0.5, 0.7152, 0.1388], ["Y", 0.4033, 0.0133, 0.0191], ["O", 0.8118, 0.9834, 0.1453], ["O", 0.6561, 0.1322, 0.31], ["Ta", 0.293, 0.9848, 0.53], ["O", 0.4497, 0.9375, 0.5039], ["O", 0.6391, 0.8227, 0.2234], ["O", 0.2105, 0.0892, 0.0414], ["O", 0.751, 0.6021, 0.3751], ["O", 0.2937, 0.7281, 0.4012], ["Ta", 0.3761, 0.3523, 0.0404], ["O", 0.0339, 0.5528, 0.4997], ["O", 0.8666, 0.2291, 0.1931], ["O", 0.5367, 0.3722, 0.0057], ["O", 0.1058, 0.7017, 0.2314], ["Y", 0.9753, 0.344, 0.0757], ["O", 0.6575, 0.0461, 0.611], ["O", 0.2901, 0.3153, 0.8952], ["O", 0.0545, 0.7031, 0.0077], ["Ta", 0.2508, 0.8134, 0.249], ["O", 0.1042, 0.4816, 0.2073], ["Y", 0.1083, 0.7056, 0.6113], ["O", 0.2808, 0.4748, 0.4162], ["Y", 0.9679, 0.8506, 0.1154], ["Y", 0.8664, 0.9118, 0.7864], ["O", 0.3969, 0.1986, 0.1073], ["O", 0.9881, 0.0133, 0.296], ["O", 0.2968, 0.2089, 0.3413], ["O", 0.2965, 0.5116, 0.0061], ["O", 0.0096, 0.8306, 0.4966], ["O", 0.7019, 0.821, 0.7237], ["O", 0.4319, 0.3709, 0.711], ["Y", 0.6359, 0.21, 0.9102], ["Y", 0.7884, 0.1967, 0.5959], ["O", 0.908, 0.0299, 0.6334], ["O", 0.2001, 0.1145, 0.7772], ["O", 0.7104, 0.4072, 0.5311], ["Ta", 0.5908, 0.4195, 0.6618], ["O", 0.6388, 0.524, 0.77], ["O", 0.4703, 0.8725, 0.7259], ["O", 0.562, 0.8421, 0.9893], ["Ta", 0.5919, 0.8981, 0.6103], ["Ta", 0.7361, 0.788, 0.3497], ["Y", 0.6576, 0.6905, 0.8675], ["O", 0.1499, 0.9089, 0.1568], ["Ta", 0.0674, 0.4012, 0.5885], ["O", 0.1263, 0.0566, 0.5023], ["O", 0.6343, 0.3996, 0.2391], ["Ta", 0.2126, 0.3494, 0.3074], ["O", 0.3514, 0.3997, 0.2047], ["O", 0.8029, 0.8203, 0.9659], ["O", 0.8787, 0.7516, 0.2592], ["O", 0.6336, 0.5969, 0.0491], ["O", 0.5283, 0.5502, 0.5459], ["Y", 0.2768, 0.5028, 0.7958], ["Y", 0.1615, 0.0834, 0.246], ["O", 0.3056, 0.6167, 0.6187], ["O", 0.8779, 0.1508, 0.4334], ["O", 0.501, 0.5998, 0.3299], ["O", 0.6351, 0.7861, 0.4889], ["O", 0.0085, 0.9588, 0.9255], ["O", 0.2598, 0.9501, 0.3618], ["Ta", 0.3739, 0.5969, 0.4649], ["Y", 0.4951, 0.2332, 0.2837], ["Ta", 0.7082, 0.4539, 0.0952], ["O", 0.0751, 0.4903, 0.9676], ["O", 0.5891, 0.0772, 0.0561], ["O", 0.8561, 0.4938, 0.1594], ["O", 0.0653, 0.5231, 0.7262], ["O", 0.208, 0.3459, 0.6692], ["O", 0.9413, 0.3155, 0.6363], ["O", 0.245, 0.8646, 0.6388], ["O", 0.4486, 0.147, 0.843], ["O", 0.0069, 0.2178, 0.9336], ["O", 0.5143, 0.3526, 0.4282], ["Ta", 0.9734, 0.991, 0.4784], ["Ta", 0.816, 0.1026, 0.2803], ["Ta", 0.6176, 0.4842, 0.3987], ["O", 0.0948, 0.3347, 0.431], ["O", 0.3494, 0.1315, 0.5985], ["O", 0.3903, 0.8817, 0.1755], ["O", 0.7694, 0.3392, 0.9927], ["O", 0.9727, 0.7481, 0.7522], ["O", 0.1937, 0.6861, 0.809], ["O", 0.8031, 0.9342, 0.3994], ["Ta", 0.6962, 0.9458, 0.0241], ["Ta", 0.3343, 0.2198, 0.743], ["O", 0.3044, 0.8865, 0.9125], ["Ta", 0.336, 0.7853, 0.7916], ["O", 0.6609, 0.2781, 0.7275], ["Y", 0.9575, 0.586, 0.3188], ["O", 0.843, 0.5847, 0.8893], ["O", 0.307, 0.676, 0.1492], ["O", 0.1229, 0.2652, 0.1893], ["O", 0.4325, 0.6595, 0.8436], ["O", 0.7423, 0.0391, 0.8894]]}, "structure_after_r2scan": {"lattice_angstrom": [[11.172, -0.039, -0.253], [-0.039, 11.441, 0.249], [-0.253, 0.249, 11.029]], "sites_fractional": [["Ta", 0.1603, 0.589, 0.0891], ["Ta", 0.9882, 0.6186, 0.8505], ["Ta", 0.1011, 0.0958, 0.9115], ["Y", 0.4908, 0.719, 0.1084], ["Y", 0.4089, 0.021, 0.0212], ["O", 0.8177, 0.9868, 0.1427], ["O", 0.6483, 0.1325, 0.3047], ["Ta", 0.2993, 0.9857, 0.5308], ["O", 0.4627, 0.9498, 0.5201], ["O", 0.643, 0.8271, 0.1968], ["O", 0.2104, 0.0848, 0.0405], ["O", 0.7475, 0.6138, 0.3587], ["O", 0.2768, 0.7249, 0.4078], ["Ta", 0.3752, 0.3442, 0.0532], ["O", 0.0319, 0.559, 0.4938], ["O", 0.8541, 0.234, 0.1898], ["O", 0.5359, 0.3681, 0.0229], ["O", 0.1054, 0.696, 0.2227], ["Y", 0.9682, 0.3445, 0.0723], ["O", 0.6878, 0.0105, 0.6283], ["O", 0.2935, 0.3115, 0.9004], ["O", 0.0469, 0.6986, 0.9988], ["Ta", 0.2512, 0.8098, 0.2477], ["O", 0.1053, 0.4787, 0.2069], ["Y", 0.1141, 0.7087, 0.6057], ["O", 0.28, 0.4675, 0.4206], ["Y", 0.9664, 0.8464, 0.098], ["Y", 0.8602, 0.9089, 0.7775], ["O", 0.398, 0.1923, 0.1267], ["O", 0.9914, 0.0394, 0.3002], ["O", 0.294, 0.2082, 0.3608], ["O", 0.2919, 0.5, 0.0172], ["O", 0.0169, 0.84, 0.4924], ["O", 0.7216, 0.7902, 0.7096], ["O", 0.4263, 0.3614, 0.6998], ["Y", 0.6398, 0.2161, 0.9103], ["Y", 0.7982, 0.1767, 0.6116], ["O", 0.9331, 0.0326, 0.6397], ["O", 0.1906, 0.1258, 0.7746], ["O", 0.7177, 0.4602, 0.5473], ["Ta", 0.5892, 0.4155, 0.6563], ["O", 0.6083, 0.5097, 0.7829], ["O", 0.4923, 0.8, 0.7132], ["O", 0.5563, 0.8625, 0.9747], ["Ta", 0.604, 0.8735, 0.6018], ["Ta", 0.7411, 0.7941, 0.3305], ["Y", 0.6449, 0.6827, 0.8552], ["O", 0.1405, 0.9094, 0.1672], ["Ta", 0.0574, 0.4063, 0.5853], ["O", 0.1375, 0.0569, 0.4977], ["O", 0.6308, 0.4097, 0.2552], ["Ta", 0.2083, 0.3445, 0.3145], ["O", 0.3544, 0.3886, 0.2196], ["O", 0.8002, 0.8252, 0.9622], ["O", 0.8847, 0.7567, 0.2529], ["O", 0.6398, 0.5976, 0.0519], ["O", 0.5207, 0.5589, 0.5489], ["Y", 0.2577, 0.4915, 0.8029], ["Y", 0.1701, 0.0828, 0.2458], ["O", 0.2993, 0.6032, 0.6259], ["O", 0.864, 0.1454, 0.4384], ["O", 0.4873, 0.6044, 0.3308], ["O", 0.6351, 0.7861, 0.4668], ["O", 0.0071, 0.9605, 0.9197], ["O", 0.2746, 0.9464, 0.3615], ["Ta", 0.3647, 0.5936, 0.4703], ["Y", 0.4945, 0.244, 0.3144], ["Ta", 0.7006, 0.4516, 0.1008], ["O", 0.0712, 0.4909, 0.9612], ["O", 0.5979, 0.0817, 0.0519], ["O", 0.8554, 0.4879, 0.1623], ["O", 0.0612, 0.5279, 0.7222], ["O", 0.1966, 0.3488, 0.6729], ["O", 0.9314, 0.3202, 0.6319], ["O", 0.2603, 0.8617, 0.6392], ["O", 0.4488, 0.1496, 0.8496], ["O", 0.0015, 0.2166, 0.9369], ["O", 0.5385, 0.3559, 0.4623], ["Ta", 0.9802, 0.9976, 0.4765], ["Ta", 0.8083, 0.1038, 0.2757], ["Ta", 0.6179, 0.506, 0.4033], ["O", 0.0838, 0.3399, 0.4302], ["O", 0.351, 0.1294, 0.6051], ["O", 0.3866, 0.8772, 0.1696], ["O", 0.7642, 0.351, 0.9897], ["O", 0.9814, 0.7541, 0.7451], ["O", 0.2057, 0.6834, 0.8147], ["O", 0.8083, 0.9334, 0.3905], ["Ta", 0.6972, 0.9506, 0.0161], ["Ta", 0.3332, 0.2212, 0.7412], ["O", 0.3147, 0.9036, 0.8931], ["Ta", 0.3455, 0.7799, 0.8046], ["O", 0.6645, 0.2732, 0.7165], ["Y", 0.9567, 0.5863, 0.3091], ["O", 0.8333, 0.5903, 0.8718], ["O", 0.3011, 0.6796, 0.1424], ["O", 0.1239, 0.264, 0.1883], ["O", 0.4373, 0.6747, 0.908], ["O", 0.7444, 0.0463, 0.8799]]}, "run_times": ["r²SCAN and HSE06 on the channel's crystal in our DFT code (8 atoms): 8 s on 16 vCPUs (Intel Xeon).", "melt, quench and vibrations of the glass with PET-MAD, 6 runs (99 atoms): 1,060 to 2,200 s each on 4 vCPUs (AMD EPYC, Intel Xeon).", "r²SCAN relaxation of the glass in our DFT code, 6 runs (99 atoms): 220 to 513 s each on 16 vCPUs (AMD EPYC, Intel Xeon).", "levels of the glass in our DFT code, once with HSE06 and twice with dielectric-dependent PBE0, 6 runs (99 atoms): 176 to 459 s each on 16 vCPUs (AMD EPYC, Intel Xeon).", "melt and quench of the insulator on the channel with PET-MAD, 10 runs (273 atoms): 1,175 to 2,125 s each on 16 vCPUs (AMD EPYC, Intel Xeon).", "r²SCAN relaxation of the stack in our DFT code, 10 runs (369 atoms): 215 to 579 s each on 16 vCPUs (AMD EPYC, Intel Xeon)."]}